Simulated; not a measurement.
{"formula": "Mn5Fe(PO4)6", "space_group": "P1", "property": "band gap and magnetic moments under pressure", "method": {"name": "r²SCAN+U (U = 1.7 eV on Mn and 2.5 eV on Fe), from cells of slightly less and more volume with the shape and atoms relaxed, at 0 K", "program": "dft", "known_error": "In our tests of r²SCAN on nine mostly stiff crystals without moments, the gap's dE/d ln V was on average 1.0 eV from the measured one and its dE/dP 7 meV per GPa, though a soft crystal's error per GPa can be many times that, and those tests say nothing of a magnet's slopes."}, "notes": ["The remaining notes are on the crystal's structure and ground state.", "In our tests on oxides, the gap in r²SCAN with a U missed measured ones by 0.5 eV on average, and was about as often too wide as too narrow.", "r²SCAN+U can choose the wrong magnetic order, or give one to a crystal that really has none.", "With a U, an order of the d orbitals can distort a crystal far more than it really does."], "caution": "The crystal's structure or ground state is in some doubt; see the notes after the results.", "structure": {"cell": {"a": 8.411, "b": 8.438, "c": 8.47, "alpha": 60.41, "beta": 60.43, "gamma": 89.81}, "sites": [["Mn", "1a", 0, 0, 0], ["Mn", "1a", 0.0663, 0.352, 0.2981], ["Mn", "1a", 0.1404, 0.7118, 0.5774], ["Mn", "1a", 0.5006, 0.4968, 0.0051], ["Mn", "1a", 0.5728, 0.855, 0.2921], ["Fe", "1a", 0.6354, 0.2101, 0.5825], ["P", "1a", 0.3168, 0.1027, 0.0875], ["P", "1a", 0.3195, 0.8109, 0.7927], ["P", "1a", 0.3201, 0.4025, 0.4921], ["P", "1a", 0.8147, 0.6014, 0.5111], ["P", "1a", 0.8215, 0.8909, 0.7909], ["P", "1a", 0.8266, 0.3206, 0.0731], ["O", "1a", 0.0014, 0.6728, 0.4808], ["O", "1a", 0.0061, 0.4804, 0.852], ["O", "1a", 0.0075, 0.8529, 0.6721], ["O", "1a", 0.1325, 0.0553, 0.1059], ["O", "1a", 0.1364, 0.8414, 0.9285], ["O", "1a", 0.137, 0.2447, 0.6939], ["O", "1a", 0.3103, 0.2713, 0.118], ["O", "1a", 0.3132, 0.6131, 0.9632], ["O", "1a", 0.317, 0.4316, 0.2966], ["O", "1a", 0.3254, 0.7904, 0.6168], ["O", "1a", 0.3246, 0.9357, 0.2773], ["O", "1a", 0.3288, 0.5998, 0.4661], ["O", "1a", 0.4988, 0.15, 0.878], ["O", "1a", 0.5021, 0.9714, 0.6611], ["O", "1a", 0.5039, 0.3708, 0.4734], ["O", "1a", 0.6348, 0.5259, 0.7396], ["O", "1a", 0.637, 0.3555, 0.1064], ["O", "1a", 0.6393, 0.7325, 0.9067], ["O", "1a", 0.7857, 0.7616, 0.3454], ["O", "1a", 0.8044, 0.9013, 0.9757], ["O", "1a", 0.8114, 0.1259, 0.0966], ["O", "1a", 0.8372, 0.0854, 0.613], ["O", "1a", 0.8386, 0.4384, 0.4757], ["O", "1a", 0.844, 0.3024, 0.2527]], "relaxed_in": "r²SCAN+U (U = 1.7 eV on Mn and 2.5 eV on Fe)", "starting_structure": "a calculated one from the Materials Project"}, "values": {"gap_slope_with_pressure_meV_per_GPa": null, "gap_slope_with_log_volume_eV": null, "least_direct_gap_slope_with_log_volume_eV": null, "log_moment_slope_with_log_volume": null, "hydrostatic_bulk_modulus_GPa": null}, "ground_state": {"method": "r²SCAN+U", "program": "dft", "energy_above_hull_meV_per_atom": 48, "band_gap_eV": 0.76, "magnetic_order": "ferrimagnetic"}, "notes_on_the_results": {"notes": ["Under pressure the cell's shape doesn't follow smoothly, so the numbers that follow may be far off, and don't count as results. With 2% less and more volume (steps of 0.02 in ln V), and the shape and atoms relaxed, in the same magnetic order, the pressure changes by +2.97 and −2.80 GPa, which is a bulk modulus of 144 GPa. Each 1% of volume changes a by 0.30%, b by 0.39% and c by 0.23%, and the angles too. The r²SCAN+U gap changes by +120 meV when squeezed and by −53 meV when stretched. Those make no single slope. The squeezed side alone gives a dE/d ln V of −6.01 eV and the stretched side −2.67, and neither counts as a result. The least direct gap changes by +126 meV when squeezed and by −57 meV when stretched. Those make no single slope. The squeezed side alone gives a dE/d ln V of −6.28 eV and the stretched side −2.84, and neither counts as a result. The integral of the spin density's size, which is 0.71 μB per atom, changes by −0.43% when squeezed and by +0.48% when stretched, so d ln m/d ln V is 0.23. The net moment doesn't change.", "The remaining notes are on the crystal's structure and ground state.", "The crystal's relaxation began in space group R3 with 36 atoms in the primitive cell, and didn't keep that symmetry."]}, "run_times": {"this_property": ["r²SCAN+U relaxation in a fixed cell, 11 runs (36 atoms, 5×5×5 k-mesh, spin-polarised): from 4.7 min (1 step) to 20 min (10 steps) on 16 vCPUs, summing to 2.6 h.", "r²SCAN+U single point with band energies, 3 runs (36 atoms, 5×5×5 k-mesh, bands at 51 k-points, spin-polarised): 81 s to 5.2 min each on 16 vCPUs, summing to 12 min.", "Together these used 45 vCPU-hours."]}}